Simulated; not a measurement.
{"formula": "LaCuOSe", "space_group": "P4/nmm", "property": "relaxed structure and ground state", "method": {"name": "BEEF-vdW", "program": "VASP 6.6.1", "in_general": "The crystal is relaxed with density functional theory in VASP, a plane-wave PAW code, using BEEF-vdW, a nonlocal van der Waals functional that was trained on molecules, solids and surfaces, with spin. DFT starts from a learned potential's guess (PET-MAD or PET-OMat) where that lies near the starting structure, and from the starting structure too where the guess goes far. A few collinear magnetic orders are tried wherever a moment survives, and the relaxation keeps the starting symmetry unless such an order lowers it. All this is at 0 K, for perfectly ordered crystals, without zero-point energy, spin–orbit coupling or a Hubbard U. VASP gives the energies, forces and stresses, and our own optimiser moves the atoms and the cell, with the stress corrected for the finite cutoff."}, "values": {"volume_Å3_per_atom": 18.75, "density_g_per_cm3": 6.59, "formation_energy_eV_per_atom": -2.031, "band_gap_eV": 1.57, "least_direct_gap_eV": 1.57, "magnetic_order": "none"}, "structure": {"origin_choice": 2, "cell": {"a": 4.102, "c": 8.914}, "sites": [["La", "2c", 0.25, 0.25, 0.3613], ["Cu", "2a", 0.75, 0.25, 0], ["O", "2b", 0.75, 0.25, 0.5], ["Se", "2c", 0.25, 0.25, 0.8288]], "relaxed_in": "BEEF-vdW", "starting_structure": "a measured one from the Crystallography Open Database", "before_relaxation": {"space_group": "P4/nmm", "origin_choice": 2, "cell": {"a": 4.067, "c": 8.798}, "sites": [["La", "2c", 0.25, 0.25, 0.3602], ["Cu", "2a", 0.75, 0.25, 0], ["O", "2b", 0.75, 0.25, 0.5], ["Se", "2c", 0.25, 0.25, 0.8302]]}}, "measured": ["Measured at an unlisted temperature: a = 4.067 Å and c = 8.798 Å (Ueda and Hosono, Thin Solid Films 411, 115, 2002; COD 1532344). The relaxed volume is 3.1% larger. In the measured cell, the relaxed fractional coordinates put every atom within 0.02 Å of its measured place."], "notes_on_the_results": {"notes": ["Relaxed LaCuOSe: space group P4/nmm, 8 atoms in the primitive cell, 18.75 Å³ per atom, 6.59 g/cm³", "Neighbours: La has 4 O at 2.39 Å and 4 Se at 3.36 Å [1 more Se at 4.17 Å]. Cu has 4 Se at 2.56 Å and 4 Cu at 2.90 Å [CuSe₄ tetrahedron]. O has 4 La at 2.39 Å. Se has 4 Cu at 2.56 Å and 4 La at 3.36 Å. The shortest La–La distance is 3.81 Å and La–Cu 3.82 Å.", "Formation energy: −2.031 eV per atom, from double hcp La (space group P6_3/mmc), fcc Cu (space group Fm-3m), O₂ molecules and trigonal Se (space group P3_121).", "Magnetism: no moments survive from a start with parallel spins.", "Band gap (BEEF-vdW): 1.57 eV, direct, at Γ."]}, "run_times": {"this_calculation": ["VASP, BEEF-vdW single point, 2 runs (8 atoms): 39 s (128 k-points) and 57 s (32 k-points, spin-polarised, light settings) on 16 vCPUs (AMD EPYC).", "The learned potential PET-OMat, finite-difference Hessian to precondition DFT's relaxation (8 atoms): 9 s on 4 vCPUs (Intel Xeon).", "VASP, BEEF-vdW relaxation (8 atoms, 32 k-points, 3 steps): 94 s on 16 vCPUs (AMD EPYC).", "VASP, BEEF-vdW single point with band energies (8 atoms, 64 k-points, bands at 66 k-points): 76 s on 16 vCPUs (AMD EPYC).", "Together these used 72 vCPU-minutes."]}}